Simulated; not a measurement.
{"formula": "LaYCl6", "space_group": "R-3", "property": "refractive index and optical absorption", "method": {"name": "r²SCAN+rVV10 by independent particles, moved to HSE06's gap, without excitons, local fields, phonons or spin–orbit coupling", "program": "dft", "known_error": "In our tests on 54 crystals with direct gaps over 1.2 eV, it missed the refractive index measured below the gap by 3% on average, while Abbe numbers were about a quarter too high, and absorption near the edge was often only half the measured."}, "notes": ["r²SCAN+rVV10 misplaces the f levels of La, so the transitions from or to them are unreliable.", "The onsets rest on HSE06's gap, which is too narrow in such halides, and leave out excitons, which lower a real edge and so take back part of that error. In our tests on five, that gap lay from 1.5 eV under the measured edge of absorption to 0.3 above it.", "Coordinates of k are in the reciprocal axes of the conventional cell.", "The remaining notes are on the crystal's structure and ground state.", "The gap of a halide in r²SCAN+rVV10 is typically 25 to 35% too narrow, by our tests."], "caution": "Some of these results are doubtful; see the notes after them.", "structure": {"cell": {"a": 6.571, "c": 18.791}, "sites": [["La", "3a", 0, 0, 0], ["Y", "3b", 0, 0, 0.5], ["Cl", "18f", 0.0133, 0.331, 0.2476]], "relaxed_in": "r²SCAN+rVV10", "starting_structure": "a calculated one from the Alexandria database"}, "values": {"refractive_index_at_long_wavelengths": 1.76, "electronic_permittivity": 3.11, "refractive_index_at_589_nm": 1.79, "birefringence_at_long_wavelengths": 0.002, "birefringence_at_589_nm": 0.003, "abbe_number": 39, "onset_of_direct_absorption_at_1_per_μm_eV": 6.17, "onset_above_band_gap_eV": 0.19, "onset_of_direct_absorption_at_10_per_μm_eV": 6.26, "direct_absorption_at_589_nm_per_μm": 0, "efficiency_of_an_ideal_solar_cell_0.5_μm_thick_by_direct_absorption_percent": 0.0}, "ground_state": {"method": "r²SCAN+rVV10", "program": "dft", "energy_above_hull_meV_per_atom": 85, "magnetic_order": "none"}, "notes_on_the_results": {"notes": ["Every transition is moved up by 1.23 eV, which makes the least direct gap 6.11 eV, as in HSE06. The band gap in HSE06 is 5.98 eV, and without phonons nothing is absorbed between the two.", "The transition across r²SCAN+rVV10's least direct gap, at the zone-boundary point k = (0.5, 0, 0.5), is forbidden or nearly so: its Kane energy 2|p|²/m is under 0.01 eV. The first transition at that point whose mean Kane energy is 1 eV or more lies 1.28 eV higher.", "The polarisations' onsets lie close together: their spread, from where one reaches 1 per μm to where all do, is 0.01 eV.", "Up to 13 eV, the mean ε₂, smoothed by 0.1 eV, has peaks of 5.1 at 7.1 eV and 3.6 at 10.9 eV.", "Spin–orbit coupling, which is left out, narrows the band gap by 0.08 eV, and may move the onsets by as much."]}, "run_times": {"this_property": ["HSE06 single point with band energies (8 atoms, 25 k-points, bands at 4 k-points): 17 s on 16 vCPUs (Intel Xeon).", "r²SCAN+rVV10 single point with independent-particle optics (8 atoms, 81 k-points, 91 bands, k·p interpolation between the k-points): 39 s on 4 vCPUs (Intel Xeon).", "r²SCAN+rVV10 single point with independent-particle optics (8 atoms, 81 k-points, 1 k-point for the optics, 41 empty bands): 35 s on 4 vCPUs (Intel Xeon).", "Together these used 9.5 vCPU-minutes."]}}